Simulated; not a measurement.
{"series": "Kr through sheets with a six-atom hole (one ring) whose 6 rim atoms each carry one H", "what_changes": "the sheet", "about": "These values are gathered from the members' own records, and the series may have further members that aren't given here. A pair of members is compared in the methods that have both. The methods disagree on it if two put it in opposite orders, each by more than any stated margin, and it's otherwise too close to tell if one is within that margin. Signs are counted likewise. A percentage is null where the mean size is within the margin. Agreement between methods doesn't show that they're right.", "quantities": [{"quantity": "the highest saddle on the lowest way through that was found, over the free gas and the empty sheet (negative where it's no barrier to a molecule that comes from the gas), in eV", "methods_and_checks": ["Plane-wave PAW DFT in VASP 6.6.1, on a neutral, free-standing sheet. r²SCAN+rVV10 (in TaS₂ and NbS₂, rev-vdW-DF2) relaxed the minima and paths, which the learned potential PET-MAD-S 1.6 proposed, and the other functionals are single points at its structures. Energies are static, with no zero-point terms. This kind missed four of its five marks against measurements, in r²SCAN+rVV10, one of them only for want of two rates. The barriers out of bilayer silica's cage for Ar, Kr and Xe are 1% under, 11% over and 22% over those that we infer from release temperatures on Ru (Zhong et al., Adv. Funct. Mater. 29, 1806583), so their rise from Ar to Xe is 57% too steep. Ten wells on graphene are 19% deeper in all than values scaled from graphite's, and neon's twice as deep. Three wells' heights are within 4%. Of twelve measured limits on rates through perfect sheets, ten are met, and for two we have no rate. We found no measured barrier for a known vacancy, boundary or hole, so those are unchecked. The search can miss a lower path or minimum. Eight random cases were searched again, harder and from another seed: seven gave the same within 2 meV, and one a top 16% higher. In cells 1.8 times as large, three cases on graphene and h-BN had tops and wells within 7%. The other functionals are at the main one's lattice constant, so part of their spread is strain. In graphene and h-BN, RPBE gains about 0.8 eV for each Å by which the sheet's bonds lengthen in all, which can be most of a low barrier, and rev-vdW-DF2 a third of that. On the chalcogenides that turns the relaxations' noise into up to 0.01 eV, or all of helium's well. "], "members": [{"member": "graphene", "r²SCAN+rVV10": 2.96, "HSE06+D3(BJ)": 3.05, "rev-vdW-DF2": 2.78, "RPBE+D3(0)": 2.73}, {"member": "monolayer h-BN", "note": "At the top the sheet's bonds are 0.58 Å longer in all than when it is empty. By a fit across our cases, that alone lowers RPBE+D3(0)'s value by about 0.5 eV, as the sheet isn't at its own lattice constant, so the spread here isn't that of the fully relaxed methods.", "r²SCAN+rVV10": 2.12, "HSE06+D3(BJ)": 2.24, "rev-vdW-DF2": 1.97, "RPBE+D3(0)": 1.87}], "agreement": {"margin": 0.05, "all methods": {"on_each_member's_sign": {"agree": 2, "disagree": 0}, "on_each_pair's_order": {"agree": 1, "disagree": 0}}, "HSE06+D3(BJ) against r²SCAN+rVV10": {"on_each_member's_sign": {"agree": 2, "disagree": 0}, "on_each_pair's_order": {"agree": 1, "disagree": 0}, "mean_difference": 0.105, "mean_absolute_difference_as_percent_of_the_mean_size": 4.1, "mean_absolute_difference_in_changes_between_members_as_percent_of_their_mean_size": 3.6}, "rev-vdW-DF2 against r²SCAN+rVV10": {"on_each_member's_sign": {"agree": 2, "disagree": 0}, "on_each_pair's_order": {"agree": 1, "disagree": 0}, "mean_difference": -0.165, "mean_absolute_difference_as_percent_of_the_mean_size": 6.5, "mean_absolute_difference_in_changes_between_members_as_percent_of_their_mean_size": 3.6}, "RPBE+D3(0) against r²SCAN+rVV10": {"on_each_member's_sign": {"agree": 2, "disagree": 0}, "on_each_pair's_order": {"agree": 1, "disagree": 0}, "mean_difference": -0.24, "mean_absolute_difference_as_percent_of_the_mean_size": 9.4, "mean_absolute_difference_in_changes_between_members_as_percent_of_their_mean_size": 2.4}}}, {"quantity": "the lowest unbonded minimum that was found at the opening before any hump of the way through, from above, over the free gas and the empty sheet (negative where it binds), in eV", "methods_and_checks": ["Plane-wave PAW DFT in VASP 6.6.1, on a neutral, free-standing sheet. r²SCAN+rVV10 (in TaS₂ and NbS₂, rev-vdW-DF2) relaxed the minima and paths, which the learned potential PET-MAD-S 1.6 proposed, and the other functionals are single points at its structures. Energies are static, with no zero-point terms. This kind missed four of its five marks against measurements, in r²SCAN+rVV10, one of them only for want of two rates. The barriers out of bilayer silica's cage for Ar, Kr and Xe are 1% under, 11% over and 22% over those that we infer from release temperatures on Ru (Zhong et al., Adv. Funct. Mater. 29, 1806583), so their rise from Ar to Xe is 57% too steep. Ten wells on graphene are 19% deeper in all than values scaled from graphite's, and neon's twice as deep. Three wells' heights are within 4%. Of twelve measured limits on rates through perfect sheets, ten are met, and for two we have no rate. We found no measured barrier for a known vacancy, boundary or hole, so those are unchecked. The search can miss a lower path or minimum. Eight random cases were searched again, harder and from another seed: seven gave the same within 2 meV, and one a top 16% higher. In cells 1.8 times as large, three cases on graphene and h-BN had tops and wells within 7%. The other functionals are at the main one's lattice constant, so part of their spread is strain. In graphene and h-BN, RPBE gains about 0.8 eV for each Å by which the sheet's bonds lengthen in all, which can be most of a low barrier, and rev-vdW-DF2 a third of that. On the chalcogenides that turns the relaxations' noise into up to 0.01 eV, or all of helium's well. "], "members": [{"member": "graphene", "r²SCAN+rVV10": -0.17, "HSE06+D3(BJ)": -0.168, "rev-vdW-DF2": -0.143, "RPBE+D3(0)": -0.145}, {"member": "monolayer h-BN", "r²SCAN+rVV10": -0.136, "HSE06+D3(BJ)": -0.136, "rev-vdW-DF2": -0.121, "RPBE+D3(0)": -0.119}], "agreement": {"margin": 0.02, "all methods": {"on_each_member's_sign": {"agree": 2, "disagree": 0}, "on_each_pair's_order": {"agree": 1, "disagree": 0}}, "HSE06+D3(BJ) against r²SCAN+rVV10": {"on_each_member's_sign": {"agree": 2, "disagree": 0}, "on_each_pair's_order": {"agree": 1, "disagree": 0}, "mean_difference": 0.001, "mean_absolute_difference_as_percent_of_the_mean_size": 0.7, "mean_absolute_difference_in_changes_between_members_as_percent_of_their_mean_size": 5.9}, "rev-vdW-DF2 against r²SCAN+rVV10": {"on_each_member's_sign": {"agree": 2, "disagree": 0}, "on_each_pair's_order": {"agree": 1, "disagree": 0}, "mean_difference": 0.021, "mean_absolute_difference_as_percent_of_the_mean_size": 13.7, "mean_absolute_difference_in_changes_between_members_as_percent_of_their_mean_size": 35.3}, "RPBE+D3(0) against r²SCAN+rVV10": {"on_each_member's_sign": {"agree": 2, "disagree": 0}, "on_each_pair's_order": {"agree": 1, "disagree": 0}, "mean_difference": 0.021, "mean_absolute_difference_as_percent_of_the_mean_size": 13.7, "mean_absolute_difference_in_changes_between_members_as_percent_of_their_mean_size": 23.5}}}]}